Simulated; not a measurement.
{"property": "hyperfine couplings of a paramagnetic defect, as ESR and ENDOR would see them", "host": "zinc-blende InP", "formula": "InP", "defect": "O on a site of P next to an interstitial H", "symbol": "O_P–H_i", "charge": 1, "spin_S": "1/2", "method": "Every coupling is calculated by DFT, and not measured, in the plane-wave PAW program VASP 6.6.1 (a patched build), with the tensors as in Szász, Hornos, Marsman and Gali (Phys. Rev. B 88, 075202). Each is under its method's name: the screened hybrid HSE06; DD-PBE0, an unscreened hybrid with a share of 1/ε∞ = 0.103 of exact exchange (with ε∞ from r²SCAN in our DFT code); the meta-GGA r²SCAN; or the GGA PBEsol. With less exact exchange a trapped carrier tends to spread further. The cell has 216 sites, on r²SCAN's lattice from our DFT code, with one mean-value k-point, a cutoff of 400 eV and the PAW files H, In, O and P_GW. The starting structure and the spin came from an earlier search over sites, shapes and spins, in r²SCAN and HSE06 in our DFT code. HSE06 relaxed it at that spin, aiming at forces under 0.05 eV/Å. Each method was then made self-consistent at that one structure and spin, from HSE06's orbitals. To show the one k-point's error, which is probably smaller in the hybrids, PBEsol was also run on a 2×2×2 Monkhorst–Pack mesh. The contact term includes VASP's perturbative term for the core's polarisation at O, which VASP finds with a GGA's potential in every method. It leaves out the frozen core's polarisation at In and P. No quadrupole coupling is given for In, as the field gradient there depends too much on the PAW file or on spin–orbit coupling. The calculation is scalar-relativistic, with no spin–orbit coupling, and so has no g shift and no orbital term. It has no vibrations either. Nuclear spins, moments and abundances are from EasySpin's table, after Stone (IAEA INDC(NDS)-0658 and 0650).", "lab_check": "For nuclei other than transition-metal guests' own, the method passed its check against 73 measured couplings of 45 centres: HSE06's median error in a coupling's size was 7%, with 65 within 30%. DD-PBE0's was 7%, r²SCAN's 10% and PBEsol's 19%. HSE06's median error in 16 measured quadrupole couplings' sizes was 8%, and 58 of 71 centres had the point group of their source's model. Signs weren't checked, and many of the measured values were read from abstracts or from others' tables. Another 8 measured centres have no finished calculation.", "known_error": "In tests in HSE06 on a few centres, the largest coupling of the atom with the most spin changed by up to 7% in a cell twice as large (5 centres, in SiC, AlN, Si₃N₄ and HfO₂), by up to 3% with a higher cutoff and finer grids (9 centres), and by under 1% when relaxed further (10). In the first two of those tests, weaker couplings changed by up to 11% and 6%. All of those were at the Γ point. For five more centres in smaller cells of InGaZnO₄, In₂O₃ and ZnO, three of them at a mean-value point, the higher cutoff and finer grids changed none by over 4%. In narrower gaps the spin reaches further, and the errors are larger: for Se⁺ in Si, in PBEsol, 512 sites on a mesh changed the nearest Si's coupling by about 20%, and a weaker one by over a factor of two. Each PAW file was tested on a few small radicals or free ions, against all-electron X2C in PySCF in the same functional, with the coupling's operator by our own code. Each isotope below has VASP's error in a for the worst test with s-like spin, and for the worst with pure p or d spin, whose a comes from polarisation alone, where there was such a test. Those errors are percentages of the all-electron HSE06 value, and a positive one lies on the side away from zero. With p or d spin, much of r²SCAN's and PBEsol's difference from HSE06 in a is this error in the core's treatment, so b and the atoms' spins compare the functionals more fairly. The field gradients weren't tested in that way. Quadrupole couplings of B, Zn, Ga, Ge and In may be somewhat off. Searching 61 defects again, with three times the random moves, found a lower state at 7 of their 183 stable charges (4%).", "definitions": "Couplings are for H = S·A·I, with the state's whole spin S, and include the sign of the isotope's magnetic moment. The isotropic part a is the contact term. The axial part b is half of the dipolar principal value of largest size, so an axial tensor has a + 2b along its axis and a − b across it. At g = 2, 28.0 MHz splits a line by 1 mT. Vzz is the electric field gradient's principal value of largest size, and η is |Vxx − Vyy|/|Vzz|. In the methods other than HSE06, b and Vzz are from the principal values whose axes lie nearest to HSE06's. An atom's spin is the net spin, in electrons, of all the space that is nearer to it than to any other atom, so a vacancy's is shared among its neighbours. The parts by angular momentum are those within its PAW sphere, which misses much of a diffuse orbital and can take in some of a neighbour's. Places are in Å from the defect's middle. They and the axes are in the Cartesian frame of the primitive cell below. A small v is a vacancy.", "notes": ["In the search this charge was never the lowest, at any Fermi level in the gap, so it would be seen only out of equilibrium, as after light or irradiation."], "structure_in_HSE06": {"in_words": "One H lies between the sites, with 1 O at 0.99 Å and 4 In at 2.42 to 2.71 Å. One O lies 0.66 Å from a 4-fold site of P, with 1 H at 0.99 Å and 3 In at 2.39 to 2.41 Å. Those two atoms are 0.99 Å apart.", "atoms_as_element_x_y_z_spin": ["H 0.28 0.29 -0.28 0.25", "O -0.28 -0.29 0.28 0.06", "In 1.48 -1.42 1.43 0.02", "In -1.43 -1.42 -1.49 0.02", "In -1.44 1.49 1.43 0.02", "In 1.67 1.69 -1.68 0.24"]}, "spin_on_all_atoms_by_element": {"HSE06": {"H": 0.26, "In": 0.38, "O": 0.06, "P": 0.31}, "DD-PBE0": {"H": 0.24, "In": 0.37, "O": 0.06, "P": 0.33}, "r²SCAN": {"H": 0.24, "In": 0.36, "O": 0.07, "P": 0.33}, "PBEsol": {"H": 0.22, "In": 0.37, "O": 0.06, "P": 0.35}, "PBEsol on the mesh": {"H": 0.22, "In": 0.37, "O": 0.06, "P": 0.35}}, "isotopes": {"¹⁷O": {"I": "5/2", "γ/2π_MHz/T": -5.774, "Q_barn": -0.0256, "natural_abundance_percent": 0.038, "tests_on_radicals": {"with s-like spin": {"all_electron_a_in_HSE06_MHz": -275, "VASP's_error_percent": {"HSE06": 3, "r²SCAN": 15, "PBEsol": 6}}, "with pure p spin": {"all_electron_a_in_HSE06_MHz": -58.8, "VASP's_error_percent": {"HSE06": 5, "r²SCAN": 69, "PBEsol": 19}}, "VASP's_error_in_b_in_HSE06_percent": 2}}, "¹H": {"I": "1/2", "γ/2π_MHz/T": 42.577, "natural_abundance_percent": 99.9885, "tests_on_radicals": {"with s-like spin": {"all_electron_a_in_HSE06_MHz": 1440, "VASP's_error_percent": {"HSE06": 0, "r²SCAN": 1, "PBEsol": 0}}}}, "¹¹⁵In": {"I": "9/2", "γ/2π_MHz/T": 9.386, "Q_barn": 0.77, "natural_abundance_percent": 95.71, "tests_on_radicals": {"with s-like spin": {"all_electron_a_in_HSE06_MHz": 3007, "VASP's_error_percent": {"HSE06": -1, "r²SCAN": 1, "PBEsol": 4}}, "with pure p spin": {"all_electron_a_in_HSE06_MHz": -489, "VASP's_error_percent": {"HSE06": 8, "r²SCAN": 53, "PBEsol": 2}}, "VASP's_error_in_b_in_HSE06_percent": 2}}, "³¹P": {"I": "1/2", "γ/2π_MHz/T": 17.251, "natural_abundance_percent": 100.0, "tests_on_radicals": {"with s-like spin": {"all_electron_a_in_HSE06_MHz": 1159, "VASP's_error_percent": {"HSE06": 2, "r²SCAN": -4, "PBEsol": 3}}, "with pure p spin": {"all_electron_a_in_HSE06_MHz": 131, "VASP's_error_percent": {"HSE06": 14, "r²SCAN": -21, "PBEsol": 31}}, "VASP's_error_in_b_in_HSE06_percent": -1}}}, "about_the_shells": "No symmetry was imposed on the runs. The approximate point group has those of the crystal's operations that keep the nearby atoms within 0.07 Å (0.2 Å in a flexible network, if its bonds match), and the main spins and their couplings within 15%, in HSE06 or on a mesh if one was run. Spins and tensors are averaged over it, since the supercell and its k-point often have less symmetry than the defect. Where they split like nuclei by more than that, the group found is too low. A shell is the nuclei of one element that lie about as far from the defect's middle and whose principal values match within about 5% of the largest, by symmetry or by chance. Its values are their mean, and its place, neighbours and axis are those of one of them. Only the defect's own atoms, those with the most spin and the most strongly coupled are given, and none that lies nearly as close to the defect's image in the next cell. The values are for one frozen structure, whose spin can be gathered on fewer atoms than ESR finds. A real centre that hops or tunnels between like distortions shows their average, and one on another of the host's sites may differ.", "approximate_point_group": "C3v", "shells": [{"nucleus": "¹⁷O", "count": 1, "role": "the defect's own", "place_Å": "-0.28 -0.29 0.29", "from_the_nearest_atom_with_the_most_spin_Å": 0.99, "neighbours": "1 H at 0.99 Å and 3 In at 2.39 to 2.41 Å", "spin_on_each_atom": {"HSE06": 0.063, "DD-PBE0": 0.061, "r²SCAN": 0.069, "PBEsol": 0.058, "PBEsol on the mesh": 0.058}, "spin_in_its_sphere_in_HSE06": {"s": 0.013, "p": 0.037}, "isotropic_a_MHz": {"HSE06": -124, "DD-PBE0": -126, "r²SCAN": -120, "PBEsol": -128, "PBEsol on the mesh": -127}, "core's_part_of_a_in_HSE06_MHz": 4.21, "axial_b_MHz": {"HSE06": -9.32, "DD-PBE0": -8.47, "r²SCAN": -9.73, "PBEsol": -7.17, "PBEsol on the mesh": -7.31}, "principal_values_in_HSE06_MHz": [-142, -114, -114], "axis_of_b_in_HSE06": "-0.58 -0.58 0.58", "quadrupole_coupling_eQVzz/h_MHz": {"HSE06": -4.03, "DD-PBE0": -4.02, "r²SCAN": -4.09, "PBEsol": -3.7, "PBEsol on the mesh": -3.71}, "η_in_HSE06": 0.0}, {"nucleus": "¹H", "count": 1, "role": "the defect's own and the one with the most spin in HSE06", "place_Å": "0.28 0.29 -0.29", "neighbours": "1 O at 0.99 Å", "spin_on_each_atom": {"HSE06": 0.255, "DD-PBE0": 0.238, "r²SCAN": 0.241, "PBEsol": 0.218, "PBEsol on the mesh": 0.219}, "spin_in_its_sphere_in_HSE06": {"s": -0.003, "p": 0.013}, "isotropic_a_MHz": {"HSE06": -17.4, "DD-PBE0": -9.81, "r²SCAN": -15.6, "PBEsol": -4.24, "PBEsol on the mesh": -4.52}, "axial_b_MHz": {"HSE06": 18.3, "DD-PBE0": 16.6, "r²SCAN": 19.7, "PBEsol": 14.4, "PBEsol on the mesh": 14.5}, "principal_values_in_HSE06_MHz": [-35.7, -35.7, 19.2], "axis_of_b_in_HSE06": "-0.58 -0.58 0.58"}, {"nucleus": "¹¹⁵In", "count": 1, "place_Å": "1.67 1.69 -1.68", "from_the_nearest_atom_with_the_most_spin_Å": 2.42, "neighbours": "1 H at 2.42 Å and 3 P at 2.54 Å", "spin_on_each_atom": {"HSE06": 0.237, "DD-PBE0": 0.215, "r²SCAN": 0.227, "PBEsol": 0.193, "PBEsol on the mesh": 0.193}, "spin_in_its_sphere_in_HSE06": {"s": 0.056, "p": 0.224, "d": 0.009}, "isotropic_a_MHz": {"HSE06": 1215, "DD-PBE0": 1047, "r²SCAN": 1183, "PBEsol": 871, "PBEsol on the mesh": 873}, "axial_b_MHz": {"HSE06": 130, "DD-PBE0": 120, "r²SCAN": 131, "PBEsol": 107, "PBEsol on the mesh": 108}, "principal_values_in_HSE06_MHz": [1475, 1086, 1086], "axis_of_b_in_HSE06": "-0.58 -0.58 0.58"}, {"nucleus": "¹¹⁵In", "count": 3, "place_Å": "4.56 4.57 -1.60", "from_the_nearest_atom_with_the_most_spin_Å": 6.19, "neighbours": "4 P at 2.55 to 2.56 Å", "spin_on_each_atom": {"HSE06": 0.015, "DD-PBE0": 0.015, "r²SCAN": 0.014, "PBEsol": 0.014, "PBEsol on the mesh": 0.014}, "spin_in_its_sphere_in_HSE06": {"s": 0.004, "p": 0.009, "d": 0.004}, "isotropic_a_MHz": {"HSE06": 93.0, "DD-PBE0": 90.9, "r²SCAN": 93.0, "PBEsol": 87.0, "PBEsol on the mesh": 84.9}, "axial_b_MHz": {"HSE06": 6.5, "DD-PBE0": 6.29, "r²SCAN": 6.71, "PBEsol": 5.9, "PBEsol on the mesh": 5.9}, "principal_values_in_HSE06_MHz": [106, 87.4, 85.7], "axis_of_b_in_HSE06": "-0.45 -0.45 0.77"}, {"nucleus": "³¹P", "count": 3, "place_Å": "0.10 3.10 -3.09", "from_the_nearest_atom_with_the_most_spin_Å": 3.98, "neighbours": "4 In at 2.54 to 2.56 Å", "spin_on_each_atom": {"HSE06": 0.056, "DD-PBE0": 0.056, "r²SCAN": 0.059, "PBEsol": 0.053, "PBEsol on the mesh": 0.054}, "spin_in_its_sphere_in_HSE06": {"s": 0.003, "p": 0.026, "d": 0.002}, "isotropic_a_MHz": {"HSE06": 62.8, "DD-PBE0": 52.7, "r²SCAN": 71.1, "PBEsol": 43.5, "PBEsol on the mesh": 42.9}, "axial_b_MHz": {"HSE06": 17.7, "DD-PBE0": 17.7, "r²SCAN": 18.5, "PBEsol": 16.6, "PBEsol on the mesh": 16.9}, "principal_values_in_HSE06_MHz": [98.2, 46.3, 43.8], "axis_of_b_in_HSE06": "0.29 -0.68 0.68"}, {"nucleus": "¹¹⁵In", "count": 3, "place_Å": "1.48 -1.42 1.43", "from_the_nearest_atom_with_the_most_spin_Å": 2.7, "neighbours": "1 O at 2.39 Å, 3 P at 2.52 to 2.55 Å and 1 H at 2.70 Å", "spin_on_each_atom": {"HSE06": 0.021, "DD-PBE0": 0.024, "r²SCAN": 0.02, "PBEsol": 0.027, "PBEsol on the mesh": 0.027}, "spin_in_its_sphere_in_HSE06": {"s": 0.002, "p": 0.018}, "isotropic_a_MHz": {"HSE06": 27.8, "DD-PBE0": 43.8, "r²SCAN": 41.0, "PBEsol": 61.8, "PBEsol on the mesh": 60.1}, "axial_b_MHz": {"HSE06": 10.4, "DD-PBE0": 11.6, "r²SCAN": 10.0, "PBEsol": 12.8, "PBEsol on the mesh": 12.9}, "principal_values_in_HSE06_MHz": [48.5, 18.1, 16.8], "axis_of_b_in_HSE06": "0.56 -0.59 0.59"}, {"nucleus": "³¹P", "count": 3, "place_Å": "6.01 0.10 -6.02", "from_the_nearest_atom_with_the_most_spin_Å": 8.11, "neighbours": "4 In at 2.55 to 2.56 Å", "spin_on_each_atom": {"HSE06": 0.014, "DD-PBE0": 0.015, "r²SCAN": 0.016, "PBEsol": 0.015, "PBEsol on the mesh": 0.016}, "spin_in_its_sphere_in_HSE06": {"s": 0.002, "p": 0.007}, "isotropic_a_MHz": {"HSE06": 29.2, "DD-PBE0": 28.7, "r²SCAN": 32.8, "PBEsol": 29.6, "PBEsol on the mesh": 29.2}, "axial_b_MHz": {"HSE06": 4.53, "DD-PBE0": 4.78, "r²SCAN": 4.98, "PBEsol": 4.93, "PBEsol on the mesh": 5.12}, "principal_values_in_HSE06_MHz": [38.3, 24.9, 24.5], "axis_of_b_in_HSE06": "-0.64 0.44 0.64"}, {"nucleus": "³¹P", "count": 6, "place_Å": "0.10 -2.80 -3.00", "from_the_nearest_atom_with_the_most_spin_Å": 4.11, "neighbours": "4 In at 2.55 to 2.59 Å", "spin_on_each_atom": {"HSE06": 0.009, "DD-PBE0": 0.01, "r²SCAN": 0.009, "PBEsol": 0.011, "PBEsol on the mesh": 0.011}, "spin_in_its_sphere_in_HSE06": {"p": 0.004}, "isotropic_a_MHz": {"HSE06": 2.9, "DD-PBE0": 3.03, "r²SCAN": 3.63, "PBEsol": 3.54, "PBEsol on the mesh": 3.6}, "axial_b_MHz": {"HSE06": 2.9, "DD-PBE0": 3.25, "r²SCAN": 3.03, "PBEsol": 3.48, "PBEsol on the mesh": 3.3}, "principal_values_in_HSE06_MHz": [8.7, 0.06, -0.06], "axis_of_b_in_HSE06": "-0.30 0.64 0.70"}], "agreement_between_methods": {"about": "Each is against HSE06. The overlap is 1 − Σ|s − s′|/Σ(|s| + |s′|) over all atoms, and is 1 where their spins are the same. The counts and the mean are over the shells above that have a principal value of 5 MHz or more in HSE06, and the mean is of the changes' sizes, in the principal value whose axis lies nearest to that of HSE06's largest.", "DD-PBE0": {"overlap_of_the_atoms'_spins": 0.96, "shells_with_the_same_sign_of_a": "8 of 8", "same_strongest_shell": true, "mean_change_in_the_largest_principal_value_percent": 12}, "r²SCAN": {"overlap_of_the_atoms'_spins": 0.97, "shells_with_the_same_sign_of_a": "8 of 8", "same_strongest_shell": true, "mean_change_in_the_largest_principal_value_percent": 8}, "PBEsol": {"overlap_of_the_atoms'_spins": 0.9, "shells_with_the_same_sign_of_a": "8 of 8", "same_strongest_shell": true, "mean_change_in_the_largest_principal_value_percent": 26}}, "host_crystal": {"space_group": "F-43m", "primitive_cell_Å": ["2.9534 -2.9534 0.0000", "-2.9534 0.0000 -2.9533", "2.9534 2.9534 0.0000"], "supercell_matrix": [[-3, -6, -3], [-3, 0, 3], [-3, 0, -3]], "nearest_image_Å": 17.7}, "run_times": ["a rough start in PBEsol or PBEsol+U, an HSE06 relaxation, and the couplings in HSE06 and then in the three other methods, and in PBEsol on a mesh, in VASP (217 atoms): 18,900 s on 32 vCPUs (AMD EPYC)."]}